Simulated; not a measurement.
{"formula": "CaLa3Mn4O10", "space_group": "Pc", "property": "electric field gradients and quadrupole couplings", "method": {"name": "r²SCAN+U (U = 1.7 eV on Mn)", "program": "dft", "known_error": "In our tests on 74 crystals, none a known magnet or with a U, 83 quadrupole couplings lay typically 10% from the measured ones, but small ones can be far off, and in four salts with nearly degenerate d orbitals Fe's Mössbauer splittings were mostly 1.6 to 3 times too large."}, "notes": ["The gradients are for atoms at rest. Vzz is the tensor's principal value of largest size. A coupling is the size of eQVzz/h, for the isotope's tabulated quadrupole moment Q (Stone, IAEA, INDC(NDS)-0833, 2021). A site's number counts its element's sites in the structure's order.", "The gradients are those of the magnetic state, whose order, uneven filling of the orbitals or slight distortion can give a site a gradient or an asymmetry that the structure's symmetry forbids. Where it makes a site's atoms differ, the largest is given. An NQR line leaves out the hyperfine field of that order, which would split it.", "The remaining notes are on the crystal's structure and ground state.", "In our tests on oxides, the gap in r²SCAN with a U missed measured ones by 0.5 eV on average, and was about as often too wide as too narrow.", "r²SCAN+U can choose the wrong magnetic order, or give one to a crystal that really has none."], "caution": "Some of these results are doubtful; see the notes after them.", "values": {"sites": {"Ca": {"Vzz_1e21_V_per_m2": 2.28, "asymmetry": 0.44, "isotope": "43Ca", "quadrupole_coupling_size_MHz": 2.25, "highest_NQR_line_MHz": 0.473}, "La1": {"Vzz_1e21_V_per_m2": 14.7, "asymmetry": 0.55, "isotope": "139La", "quadrupole_coupling_size_MHz": 73.4, "highest_NQR_line_MHz": 15.2}, "La2": {"Vzz_1e21_V_per_m2": 12.0, "asymmetry": 0.73, "isotope": "139La", "quadrupole_coupling_size_MHz": 59.8, "highest_NQR_line_MHz": 12.1}, "La3": {"Vzz_1e21_V_per_m2": 14.8, "asymmetry": 0.59, "isotope": "139La", "quadrupole_coupling_size_MHz": 73.9, "highest_NQR_line_MHz": 15.3}, "Mn1": {"Vzz_1e21_V_per_m2": -5.28, "asymmetry": 0.51, "Vzz_axis": "at 15° to its shortest bond (to O)", "isotope": "55Mn", "quadrupole_coupling_size_MHz": 42.2, "highest_NQR_line_MHz": 12.1}, "Mn2": {"Vzz_1e21_V_per_m2": 2.59, "asymmetry": 0.55, "Vzz_axis": "at 84° to its shortest bond (to O)", "isotope": "55Mn", "quadrupole_coupling_size_MHz": 20.6, "highest_NQR_line_MHz": 5.89}, "Mn3": {"Vzz_1e21_V_per_m2": -5.03, "asymmetry": 0.35, "Vzz_axis": "at 21° to its shortest bond (to O)", "isotope": "55Mn", "quadrupole_coupling_size_MHz": 40.1, "highest_NQR_line_MHz": 11.8}, "Mn4": {"Vzz_1e21_V_per_m2": 1.24, "asymmetry": 0.97, "isotope": "55Mn", "quadrupole_coupling_size_MHz": 9.93, "highest_NQR_line_MHz": 2.64}, "O1": {"Vzz_1e21_V_per_m2": -2.73, "asymmetry": 0.91, "isotope": "17O", "quadrupole_coupling_size_MHz": 1.69, "highest_NQR_line_MHz": 0.453}, "O2": {"Vzz_1e21_V_per_m2": 4.38, "asymmetry": 0.2, "isotope": "17O", "quadrupole_coupling_size_MHz": 2.71, "highest_NQR_line_MHz": 0.807}, "O3": {"Vzz_1e21_V_per_m2": 2.86, "asymmetry": 0.39, "isotope": "17O", "quadrupole_coupling_size_MHz": 1.77, "highest_NQR_line_MHz": 0.517}, "O4": {"Vzz_1e21_V_per_m2": 4.42, "asymmetry": 0.42, "isotope": "17O", "quadrupole_coupling_size_MHz": 2.74, "highest_NQR_line_MHz": 0.794}, "O5": {"Vzz_1e21_V_per_m2": 2.87, "asymmetry": 0.57, "isotope": "17O", "quadrupole_coupling_size_MHz": 1.78, "highest_NQR_line_MHz": 0.504}, "O6": {"Vzz_1e21_V_per_m2": 3.11, "asymmetry": 0.62, "isotope": "17O", "quadrupole_coupling_size_MHz": 1.92, "highest_NQR_line_MHz": 0.541}, "O7": {"Vzz_1e21_V_per_m2": 4.71, "asymmetry": 0.22, "isotope": "17O", "quadrupole_coupling_size_MHz": 2.92, "highest_NQR_line_MHz": 0.866}, "O8": {"Vzz_1e21_V_per_m2": 2.31, "asymmetry": 0.76, "isotope": "17O", "quadrupole_coupling_size_MHz": 1.43, "highest_NQR_line_MHz": 0.394}, "O9": {"Vzz_1e21_V_per_m2": 4.77, "asymmetry": 0.23, "isotope": "17O", "quadrupole_coupling_size_MHz": 2.96, "highest_NQR_line_MHz": 0.878}, "O10": {"Vzz_1e21_V_per_m2": -2.99, "asymmetry": 0.93, "isotope": "17O", "quadrupole_coupling_size_MHz": 1.85, "highest_NQR_line_MHz": 0.495}}}, "structure": {"cell": {"a": 5.644, "b": 5.545, "c": 16.963, "beta": 108.89}, "sites": [["Ca", "2a", -0.0085, 0.2154, -0.0009], ["La", "2a", 0.2523, 0.22, 0.2684], ["La", "2a", 0.4599, 0.2771, 0.5006], ["La", "2a", 0.735, 0.2768, 0.7762], ["Mn", "2a", 0.0632, 0.3012, 0.6336], ["Mn", "2a", 0.3628, 0.2515, 0.8899], ["Mn", "2a", 0.6531, 0.2061, 0.1317], ["Mn", "2a", 0.8645, 0.2483, 0.3897], ["O", "2a", -0.0019, 0.3324, 0.1325], ["O", "2a", 0.0538, 0.0242, 0.868], ["O", "2a", 0.081, 0.2011, 0.5236], ["O", "2a", 0.1146, 0.457, 0.3664], ["O", "2a", 0.2952, 0.2259, 0.7501], ["O", "2a", 0.4109, 0.2913, 0.0203], ["O", "2a", 0.6006, 0.038, 0.3999], ["O", "2a", 0.6383, 0.2851, 0.2457], ["O", "2a", 0.6735, 0.4757, 0.9057], ["O", "2a", 0.7206, 0.1651, 0.6374]], "relaxed_in": "r²SCAN+U (U = 1.7 eV on Mn)", "starting_structure": "a calculated one from the Materials Project"}, "ground_state": {"method": "r²SCAN+U", "program": "dft", "energy_above_hull_meV_per_atom": 35, "magnetic_order": "antiferromagnetic"}, "notes_on_the_results": {"notes": ["By Löwdin's projections, Mn1's d orbitals hold 5.26 electrons, and dxy + dx²−y² − (dxz + dyz)/2 − dz² is −0.02, with z along the axis of Vzz; Mn2's d orbitals hold 5.21 electrons, and dxy + dx²−y² − (dxz + dyz)/2 − dz² is −0.01, with z along the axis of Vzz; Mn3's d orbitals hold 5.26 electrons, and dxy + dx²−y² − (dxz + dyz)/2 − dz² is −0.02, with z along the axis of Vzz. These counts move charge from anions to cations, so they compare only between sites with like neighbours, and to about 0.03 electron. A positive imbalance makes Vzz more positive, but uneven p orbitals, which aren't counted, often outweigh it.", "Where the asymmetry is near 1, Vzz's sign and axis say little.", "The remaining notes are on the crystal's structure and ground state.", "The electrons with a U may settle in several states, and this is the lowest that a search found in this cell."]}, "run_times": {"this_property": ["r²SCAN+U single point with electric field gradients (36 atoms, 105 k-points, spin-polarised): 8.5 min on 16 vCPUs (Intel Xeon).", "r²SCAN+U single point (36 atoms, 105 k-points, spin-polarised): 6.7 min on 16 vCPUs (Intel Xeon).", "Together these used 4.0 vCPU-hours."]}}